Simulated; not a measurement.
{"formula": "BiAl(BO3)2", "space_group": "C2", "property": "large polarons", "method": {"name": "r²SCAN, by Fröhlich's model and Feynman's solution of it, from the band masses, the Born charges and the vibrations at Γ", "program": "dft", "known_error": "In our tests on six simple semiconductors and halides, the electrons' coupling lay within 20% of the value that follows from measurements in five (listed by Devreese, arXiv:cond-mat/0004497) and was half of it in CuCl (whose measured phonon we took from memory), and holes, edges of d or f bands and compounds of Pb, Bi or Po weren't tested."}, "notes": ["Spin–orbit coupling is left out. Where an edge is made of the levels of Bi, other than s levels, it can change that carrier's mass severalfold, and the other values change with the mass.", "Masses are in electron masses, at the polar phonons' energy from each band edge, and α is the Fröhlich coupling. The model leaves out short-range forces, which can trap a carrier whatever its α.", "Here k is in the reciprocal vectors of the cell that is given.", "The remaining notes are on the crystal's structure and ground state.", "With spin–orbit coupling a gap in r²SCAN is usually too narrow, so it needn't be nearer the real one than the gap without."], "values": {"electron_frohlich_coupling": 2.78, "electron_polaron_binding_meV": 176, "electron_polaron_mass_m_e": 1.6, "hole_frohlich_coupling": 4.88, "hole_polaron_binding_meV": 319, "hole_polaron_mass_m_e": null, "mean_longitudinal_polar_phonon_meV": 61}, "structure": {"cell": {"a": 7.521, "b": 5.416, "c": 6.883, "beta": 105.89}, "sites": [["Bi", "2a", 0, 0, 0], ["Al", "2b", 0, 0.7325, 0.5], ["B", "4c", 0.2474, 0.5785, 0.2807], ["O", "4c", 0.1011, 0.9245, 0.7102], ["O", "4c", 0.1571, 0.5525, 0.4228], ["O", "4c", 0.2059, 0.7332, 0.1169]], "relaxed_in": "r²SCAN", "starting_structure": "a calculated one, made by putting other elements into a structure from the Materials Project or the Crystallography Open Database and relaxing it with the learned potential PET-OMat"}, "ground_state": {"method": "r²SCAN", "program": "dft", "energy_above_hull_meV_per_atom": 26, "magnetic_order": "none"}, "notes_on_the_results": {"notes": ["ε∞ is 2.97 and ε₀ is 6.88, and 1/ε∞ − 1/ε₀, as a mean over directions, is 0.187. The longitudinal polar modes that screen most lie between 22 and 178 meV. One mean stands for them only roughly.", "Electrons, at the zone-boundary point k = (0, 0, 0.5): the conductivity mass is 0.86, and α uses ⟨√m⟩² = 0.85. Summed over the polar modes, α is 2.78, and with a mean phonon of 61 meV the length √(ħ/2mω) is 8.6 Å. The polaron is bound by 176 meV, and its mass is 1.6.", "Holes, at the zone-boundary point k = (1, 0, −0.5): the conductivity mass is 2.7, and α uses ⟨√m⟩² = 2.6. Summed over the polar modes, α is 4.88, and with a mean phonon of 61 meV the length √(ħ/2mω) is 5.0 Å. The polaron is bound by 319 meV, and its mass is 11. With the band's anisotropy, the coupling adds to the polaron's mass, to first order, as α = 5.49 would in a round band. By direction and band, the masses run from about 1.4 to 7.9 or more, so one mass stands for them only roughly. So heavy a carrier, with so short a length, may really be a small polaron, which this model doesn't describe. The band is no ellipsoid, and by a rough estimate its warping could change the polaron's mass by over a fifth. So the polaron's mass counts as no value.", "Each band within 0.12 eV of an edge is calculated out to 0.4 Å⁻¹ from it, and interpolated smoothly between the calculated directions. The conductivity mass is from the carriers' mean squared speed in those bands, by Boltzmann's weights. Their kT is set to two fifths of the phonons' energy, so that a parabolic band's current would be carried at that energy.", "For the coupling and the range of masses, a band is taken as a parabola in each direction, which understates α and the polaron's mass where it flattens further out. Where it doesn't reach the phonons' energy, the parabola is fitted where it comes nearest to that, and is rough. In the coupling, a split-off band counts by its Boltzmann factor at 300 K, or is left out if it's over 0.04 eV away and flat in some direction. A polaron's mass is the conductivity mass times the factor that Feynman's whole solution gives for the ellipsoid that best fits its band.", "The remaining notes are on the crystal's structure and ground state.", "Without spin–orbit coupling, a wide gap in r²SCAN of an oxide of Bi is typically within about 10% of the measured edge of absorption."]}, "run_times": {"this_property": ["r²SCAN DFPT Γ-point phonons, permittivity and Born charges with their ground state (10 atoms, 75 k-points, further k-points of its own for the field's response): 13 s on 16 vCPUs (AMD EPYC).", "r²SCAN single point with band energies, 2 runs (10 atoms, 75 k-points, bands at 105 k-points): 25 to 27 s each on 4 vCPUs (Intel Xeon).", "Together these used 6.9 vCPU-minutes."]}}